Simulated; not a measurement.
{"formula": "Ti2SnO6", "space_group": "P-31m", "property": "point defect", "of": {"defect": "Er on Sn's site"}, "method": {"name": "HSE06 supercell at one k-point, with the atoms held where r²SCAN left them after a search in PBEsol, and corrected for its size, with the 4f electrons of Er held in the core, as many as Er³⁺ has", "program": "VASP 6.6.1, with our DFT code for the band gap and the permittivities, and pydefect 0.10.1 for the correction", "known_error": "This sort of defect wasn't checked systematically, but donors' levels deeper than 0.1 eV were 0.3 eV from measured ones on average, and anion vacancies' 0.5 eV; any level at which the 4f shell of Er gains or loses an electron is missing, and so is any charge that needs one."}, "notes": ["Charges from +1 to −1 were calculated, in a supercell of 72 atoms whose images lie 10.0 Å apart. There, at one mean-value k-point, away from Γ, VASP relaxed nine defect structures with PBEsol, and then, with r²SCAN, the best at each charge that the defect held. A relaxation stops, often at its first step in the second functional, once it is predicted to gain under 4 meV more in the first or 8 meV in the second, and that gain is counted. One that runs out of steps may have up to 50 meV left. The size correction (after Kumagai and Oba) uses a static permittivity of 18 to 58 by axis.", "VASP then ran HSE06 on three of the defect's structures and on the perfect cell, with the atoms held. Those are the states that were stable in r²SCAN or might become so, and the hybrid hasn't tested any other charge. The valence-band top is the perfect cell's highest level, moved by r²SCAN's step from its k-point to the true top, and the gap of 3.5 eV is HSE06's by our DFT code. These values leave out spin–orbit coupling, which hardly changes the ground state's gap.", "The 4f electrons of Er are held in the core, so any band edge, level or trapping that they would bring is left out.", "This Er has no valence electron left to give once the defect's charge is −1, so at +1 the further holes are on the host's atoms. Only the nearest neighbours are listed, so longer bonds may be left out.", "In such a compound of Ti, HSE06's gap may be too wide as well as too narrow, and the levels' depths err with it.", "The remaining notes are on the crystal's structure and ground state.", "The gap in r²SCAN is typically 20 to 30% too narrow, by our tests."], "caution": "Some of these results are doubtful; see the notes after them.", "values": {"host_band_gap_eV": 3.47, "stable_charges": null, "transition_levels": [{"charges": "+1/0", "above_valence_band_eV": null, "below_conduction_band_eV": null}, {"charges": "0/-1", "above_valence_band_eV": null, "below_conduction_band_eV": null}]}, "structure": {"cell": {"a": 5.012, "c": 4.449}, "sites": [["Ti", "2c", "1/3", "2/3", 0], ["Sn", "1b", 0, 0, 0.5], ["O", "6k", 0.3435, 0, 0.2356]], "relaxed_in": "r²SCAN", "starting_structure": "a calculated one from the Alexandria database"}, "ground_state": {"method": "r²SCAN", "program": "our DFT code", "energy_above_hull_meV_per_atom": 45, "magnetic_order": "none"}, "notes_on_the_results": {"notes": ["The study in r²SCAN has these doubts. A hole traps itself beside it by 0.41 eV, and in the perfect crystal by 0.49 eV, so the defect hardly binds it, and the energy and levels at a charge of 0 aren't counted. The hybrid ran only on its structures, so a level beside a charge of 0 isn't settled here either.", "As the Fermi level rises through the gap, the defect's charge seems to go from +1 to 0, then −1. (+1/0) isn't settled, and came out 0.04 eV above the valence-band top and 3.44 eV below the conduction-band bottom. (0/−1) isn't settled, and came out 0.45 eV above the valence-band top and 3.02 eV below the conduction-band bottom.", "Counting from the valence-band top, the study from r²SCAN's energies, in the same gap, has (0/−1) at 0.41 eV. That study's energy at a charge of 0 isn't plain r²SCAN's, whose self-interaction tends to spread a carrier. The trapped hole's energy is taken from its orbital, as calculated in the same structure without that carrier. Not all of that study's levels are settled.", "At a charge of −1, it has 6 O at 2.21 Å, where Sn had 6 O at 2.09 Å. At a charge of 0, with one unpaired electron and 63% of the atoms' spin on one O, it has 6 O at 2.16 to 2.24 Å, where Sn had 6 O at 2.09 Å. At a charge of +1, it has 6 O at 2.09 to 2.24 Å, where Sn had 6 O at 2.09 Å, and lies 0.3 Å off the site, and 2 O atoms have moved 0.8 Å off their sites, and two O have formed a bond of 1.47 Å.", "At a charge of +1, HSE06 leaves a force of 0.8 eV/Å, net of any in the perfect cell, on an atom, so that state might gain up to some tenths of an eV by relaxing. With self-interaction taken out, the study in r²SCAN traps a hole 0.41 eV from the valence-band top, at a charge of 0. Methods can differ by half an eV or more on such a carrier, even on one structure.", "No starting structure put a second hole into the first one's distortion, so a state with two may lie lower than any here, which would deepen its level or add one."]}, "run_times": {"this_property": ["Our DFT code, r²SCAN single point (9 atoms, 5×5×5 k-mesh): 5 s on 4 vCPUs (Intel Xeon 6975P-C).", "Our DFT code, HSE06 single point with band energies (9 atoms, 5×5×5 k-mesh, bands at 5 k-points): 22 s on 16 vCPUs (AMD EPYC).", "Our DFT code, r²SCAN single point with band energies (9 atoms, 252 k-points, bands at 4 k-points): 5 s on 4 vCPUs (Intel Xeon 6975P-C).", "Our DFT code, r²SCAN DFPT Γ-point phonons, permittivity and Born charges with their ground state (9 atoms, 150 k-points, further k-points of its own for the field's response): 42 s on 4 vCPUs (Intel Xeon 6975P-C).", "pydefect, finite-size charge corrections, 14 runs: 2 to 4 s each on 4 vCPUs, summing to 39 s.", "Its runs, timed or not, include those on the perfect crystal, and the semilocal search for the defect's structures."]}}